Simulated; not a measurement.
{"formula": "HfNi9Sn2", "space_group": "P4/mmm", "property": "electric field gradients and quadrupole couplings", "method": {"name": "r²SCAN", "program": "our DFT code", "known_error": "In our tests on 74 crystals, 83 quadrupole couplings of various elements lay typically 10% from the measured ones, and within 25% four times in five, though small ones can be far off."}, "notes": ["The gradients are for atoms at rest. Vzz is the tensor's principal value of largest size. A coupling is the size of eQVzz/h, for the isotope's tabulated quadrupole moment Q (Stone, IAEA, INDC(NDS)-0833, 2021). A site's number counts its element's sites in the structure's order.", "Spin–orbit coupling is left out, which can move the gradients at and beside Hf and Sn. In our tests it moved some heavy elements' by next to nothing, and Bi's in Bi₂Se₃ by over half.", "The gradient at Ni1, Ni2, Ni3 and Ni4 is less sure than the known error says. In our repeats of gradients over 0.3 × 10²¹ V/m² that passed our other checks, our DFT code's and VASP's sizes differed by over a quarter at 17 of 48 sites of Ni and 12 of 44 of Ir, against 4% of all others."], "caution": "Some of these results are doubtful; see the notes after them.", "values": {"sites": {"Hf": {"Vzz_1e21_V_per_m2": 4.93, "asymmetry": 0.0, "Vzz_axis": "along c", "isotope": "177Hf", "quadrupole_coupling_size_MHz": 402, "highest_NQR_line_MHz": 86.1}, "Ni1": {"Vzz_1e21_V_per_m2": -4.32, "asymmetry": 0.0, "isotope": "61Ni", "quadrupole_coupling_size_MHz": 16.9, "highest_NQR_line_MHz": 8.45}, "Ni2": {"Vzz_1e21_V_per_m2": -4.46, "asymmetry": 0.04, "isotope": "61Ni", "quadrupole_coupling_size_MHz": 17.5, "highest_NQR_line_MHz": 8.73}, "Ni3": {"Vzz_1e21_V_per_m2": -3.92, "asymmetry": 0.0, "isotope": "61Ni", "quadrupole_coupling_size_MHz": 15.4, "highest_NQR_line_MHz": 7.69}, "Ni4": {"Vzz_1e21_V_per_m2": -3.74, "asymmetry": 0.09, "isotope": "61Ni", "quadrupole_coupling_size_MHz": 14.7, "highest_NQR_line_MHz": 7.34}, "Sn": {"Vzz_1e21_V_per_m2": 0.63, "asymmetry": 0.0}}}, "structure": {"cell": {"a": 3.698, "c": 11.017}, "sites": [["Hf", "1a", 0, 0, 0], ["Ni", "1c", 0.5, 0.5, 0], ["Ni", "2e", 0, 0.5, 0.5], ["Ni", "2h", 0.5, 0.5, 0.3347], ["Ni", "4i", 0, 0.5, 0.1664], ["Sn", "2g", 0, 0, 0.3331]], "relaxed_in": "r²SCAN", "starting_structure": "a calculated one from the Alexandria database"}, "ground_state": {"method": "r²SCAN", "program": "our DFT code", "energy_above_hull_meV_per_atom": 5, "magnetic_order": "none"}, "notes_on_the_results": {"notes": ["At Ni1, Ni2, Ni3, Ni4 and Sn, a coarser mesh of k-points may change the gradient by up to a quarter, or by 0.04 × 10²¹ V/m² where it is small."]}, "run_times": {"this_property": ["Our DFT code, r²SCAN single point with electric field gradients (12 atoms, 1,152 k-points): 25 s on 16 vCPUs (AMD EPYC).", "Our DFT code, r²SCAN single point with electric field gradients (12 atoms, 588 k-points): 42 s on 4 vCPUs (AMD EPYC).", "Together these used 9.5 vCPU-minutes."]}}